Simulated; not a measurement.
{"formula": "GaN", "space_group": "F-43m", "property": "surface energy and band edges", "of": {"face": "(3 1 1)", "terminations": ["Ga, with N at 0.34 Å beneath it as cut", "N, with Ga at 0.34 Å beneath it as cut"]}, "method": {"name": "r²SCAN on a slab", "program": "dft"}, "notes": ["The cut breaks 17.9 Ga–N (1.95 Å) bonds per nm², for the two new faces together.", "The slab's two sides differ, so its energy and stress are their means, and any pair of numbers is in the order of the terminations.", "The slab is bare and stoichiometric. A learned potential (PET-OMat) chose its cut.", "The remaining notes are on the crystal's structure and ground state.", "The gap in r²SCAN is typically 20 to 30% too narrow, by our tests."], "caution": "Some of these results are doubtful; see the notes after them.", "values": {"mean_surface_energy_J_per_m2": null, "ionisation_energy_eV": null, "electron_affinity_eV": null}, "structure": {"cell": {"a": 4.498}, "sites": [["Ga", "4a", 0, 0, 0], ["N", "4c", 0.25, 0.25, 0.25]], "relaxed_in": "r²SCAN", "starting_structure": "a calculated one from the Open Quantum Materials Database", "slab": {"atoms": 60, "thickness_A": 20.3, "surface_cell": {"a": 5.51, "b": 6.36, "gamma": 106.8}}}, "ground_state": {"method": "r²SCAN", "program": "dft", "energy_above_hull_meV_per_atom": 7, "magnetic_order": "none"}, "notes_on_the_results": {"notes": ["As cut, the slab has an electric field inside, from a polar cut or from charge that passes between its sides, and it wasn't relaxed. Another termination of this face needn't have one. Such a field tilts a slab's levels, and makes its energy depend on its thickness. So its figures are unreliable, and none is given as a value.", "The remaining notes are on the crystal's structure and ground state.", "The crystal lies 7 meV per atom above another structure of this formula, one from the Materials Project in space group P6_3mc."], "on_the_method": {"known_error": "None applies, since it gives no value."}}, "run_times": {"this_property": ["The learned potential PET-OMat, first guess at the structure, which DFT may not use (2 atoms): 5 s on 4 vCPUs (AMD EPYC).", "The learned potential PET-OMat, screening and relaxations of candidate slabs, 5 runs (at most 128 atoms): from 23 s to 88 s (both of those: 1 face) on 16 vCPUs, summing to 4.5 min.", "r²SCAN relaxation in a fixed cell, 2 runs (24 k-points, cell with vacuum, 4 steps): 28 s (20 atoms) and 68 s (28 atoms) on 16 vCPUs (Intel Xeon).", "r²SCAN single point, 12 runs: from 4 s (2 atoms, 504 k-points) to 75 s (16 atoms, 289 k-points, cell with vacuum) on 4 vCPUs, summing to 4.4 min.", "r²SCAN single point, 12 runs: from 14 s (4 atoms, 4,320 k-points) to 8.7 min (84 atoms, 63 k-points, cell with vacuum) on 16 vCPUs, summing to 25 min.", "r²SCAN single point with band energies (28 atoms, 35 k-points, bands at 44 k-points, cell with vacuum): 38 s on 16 vCPUs (AMD EPYC).", "r²SCAN single point with band energies (2 atoms, 7×7×7 k-mesh, bands at 1 k-point): 2 s on 4 vCPUs (AMD EPYC).", "HSE06 single point, 2 runs: 2 s (2 atoms, 7×7×7 k-mesh) and 61 s (20 atoms, 12 k-points, cell with vacuum) on 16 vCPUs (AMD EPYC).", "Together these used 9.0 vCPU-hours.", "These runs were for 6 cuts of its faces together."]}}